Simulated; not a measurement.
{"formula": "Ca(SCN)2·4H2O", "space_group": "P3_221", "property": "effective masses", "method": {"name": "r²SCAN+rVV10 without spin–orbit coupling or phonons, as the bare bands' conductivity masses, averaged over each edge's carriers at 300 K", "program": "The DFT code and BoltzTraP2 26.3.1", "known_error": "We have no test on bands as narrow as its holes', whose masses depend strongly on the functional, and whose real carriers often hop as small polarons, while in our tests the electrons' masses of 12 semiconductors were 8% off HSE06's."}, "notes": ["A carrier's mass is the harmonic mean over directions.", "The distance to the next band is the least at one k-point, among the states within 0.1 eV of the edge.", "A density-of-states mass gives the effective density of states at 300 K, and can lie under the conductivity mass where a band isn't parabolic.", "The remaining notes are on the crystal's structure and ground state.", "The gap in r²SCAN+rVV10 is typically 20 to 30% too narrow, by our tests."], "caution": "Some of these results are doubtful; see the notes after them.", "structure": {"cell": {"a": 7.843, "c": 12.481}, "sites": [["Ca", "3a", 0.0017, 0, "2/3"], ["C", "6c", 0.2216, 0.7418, 0.782], ["O", "6c", 0.0154, 0.8167, 0.493], ["O", "6c", 0.0203, 0.3152, 0.6772], ["N", "6c", 0.1358, 0.7986, 0.7303], ["H", "6c", 0.0785, 0.423, 0.9622], ["H", "6c", 0.1002, 0.7917, 0.1552], ["H", "6c", 0.1159, 0.4331, 0.639], ["H", "6c", 0.1244, 0.7898, 0.4965], ["S", "6c", 0.3249, 0.66, 0.1915]], "relaxed_in": "r²SCAN+rVV10", "starting_structure": "a measured one from the Crystallography Open Database"}, "values": {"electron_mass_mₑ": 0.82, "electron_masses_by_direction_mₑ": {"in the ab plane": 0.99, "along c": 0.61}, "electron_density_of_states_mass_mₑ": 0.81, "effective_density_of_conduction_states_at_300_K_per_cm3": 1.8e+19, "conduction_bottom_at": "Γ", "distance_to_the_next_conduction_band_eV": 0.32, "hole_mass_mₑ": 19, "hole_masses_by_direction_mₑ": {"in the ab plane": 35, "along c": 9.9}, "hole_density_of_states_mass_mₑ": 15, "effective_density_of_valence_states_at_300_K_per_cm3": 1.5e+21, "valence_top_at": "Γ", "distance_to_the_next_valence_band_eV": 0.0}, "ground_state": {"method": "r²SCAN+rVV10", "program": "dft", "energy_above_hull_meV_per_atom": 120, "magnetic_order": "none"}, "notes_on_the_results": {"notes": ["A check of the slopes at some points suggests that the interpolation makes the holes about 8% too heavy."]}, "run_times": {"this_property": ["r²SCAN+rVV10 single point with band energies, 5 runs (57 atoms, 18 k-points): from 26 s (bands at 19 k-points) to 2.5 min (bands at 320 k-points) on 16 vCPUs, summing to 7.5 min.", "BoltzTraP2, band interpolation and Boltzmann transport (57 atoms, 15 bands, 148 irreducible k-points): 6 s on 4 vCPUs (Intel Xeon).", "Together these used 2.0 vCPU-hours."]}}